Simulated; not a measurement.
{"formula": "Sn4SiAs6", "space_group": "Cc", "property": "plasma frequency and Fermi velocity", "method": {"name": "r²SCAN+rVV10", "program": "The DFT code and BoltzTraP2 26.3.1", "known_error": "In our tests on 28 metals, its plasma frequencies missed the measured ones by 13% in the median and were mostly too high, most of all in the magnets Fe and FeSn, at 1.7 and 2.6 times the measured."}, "notes": ["BoltzTraP2 interpolated the bands from 6014 irreducible k-points. The sums over the Fermi surface are at 300 K, without spin–orbit coupling. The plasma frequency is Drude's, unscreened. All electrons are taken to have one mean free path λ, which isn't calculated. Correlations that make electrons heavier are left out."], "caution": "Some of these results are doubtful; see the notes after them.", "values": {"plasma_frequency_eV": 0.55, "rms_fermi_velocity_1e5_m_per_s": 2.47, "resistivity_times_mean_free_path_1e-16_ohm_m2": 456, "lowest_plasma_frequency_eV": 0.29, "highest_plasma_frequency_eV": 0.83, "resistivity_times_mean_free_path_along_best_axis_1e-16_ohm_m2": 225, "resistivity_times_mean_free_path_along_worst_axis_1e-16_ohm_m2": null}, "structure": {"cell": {"a": 13.465, "b": 7.228, "c": 12.954, "beta": 112.61}, "sites": [["Sn", "4a", 0, 0.0696, 0], ["Sn", "4a", 0.1253, 0.2632, 0.3233], ["Sn", "4a", 0.3044, 0.4163, 0.6927], ["Sn", "4a", 0.3162, 0.1246, 0.0052], ["Si", "4a", 0.0643, 0.235, 0.7503], ["As", "4a", 0.1018, 0.4915, 0.6615], ["As", "4a", 0.1262, 0.2871, 0.9417], ["As", "4a", 0.1543, 0.0067, 0.6944], ["As", "4a", 0.319, 0.2562, 0.5061], ["As", "4a", 0.3805, 0.2374, 0.2147], ["As", "4a", 0.4376, 0.2474, 0.8843]], "relaxed_in": "r²SCAN+rVV10", "starting_structure": "a calculated one from the Alexandria database"}, "ground_state": {"method": "r²SCAN+rVV10", "program": "dft", "energy_above_hull_meV_per_atom": 99, "magnetic_order": "none"}, "notes_on_the_results": {"notes": ["The plasma frequency is 0.83 eV at 8° from [10−1], 0.36 at 10° from [101] and 0.29 along b, with a root mean square of 0.55. On their own k-mesh, these sums have 0.050 states per eV and atom at the Fermi level.", "The resistivity times λ is 225 × 10⁻¹⁶ Ω m² at 6° from [10−1], 848 at 8° from [101] and 1100 along b, with a harmonic mean of 456. A product of over 999 isn't given as a value, since it is only rough, and the k-mesh's noise can make it far too low.", "In this method it has few carriers, whose number rests on a slight overlap of the bands, so these figures are only rough.", "The remaining notes are on the crystal's structure and ground state.", "The ground state's bands, in r²SCAN+rVV10, touch or overlap only slightly, and that functional can close a real gap."]}, "run_times": {"this_property": ["r²SCAN+rVV10 single point with band energies, 16 runs (22 atoms, 50 k-points): from 91 s (bands at 50 k-points) to 8.0 min (bands at 1,203 k-points) on 16 vCPUs, summing to 70 min.", "BoltzTraP2, band interpolation and Boltzmann transport, 5 runs (22 atoms, 4 bands): from 2 s (50 irreducible k-points) to 18 s (2,008 irreducible k-points) on 4 vCPUs (AMD EPYC), summing to 29 s.", "BoltzTraP2, band interpolation and Boltzmann transport (22 atoms, 4 bands, 6,014 irreducible k-points): 89 s on 32 vCPUs (AMD EPYC).", "Together these used 19 vCPU-hours."]}}